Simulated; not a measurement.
{"formula": "Cs2Cd3Br8", "space_group": "C2/m", "property": "effective masses", "method": {"name": "r²SCAN+rVV10 without spin–orbit coupling or phonons, as the bare bands' conductivity masses, averaged over each edge's carriers at 300 K", "program": "The DFT code and BoltzTraP2 26.3.1", "known_error": "We have no test on bands as narrow as its holes', whose masses depend strongly on the functional, and whose real carriers often hop as small polarons, while in our tests the electrons' masses of 12 semiconductors were 8% off HSE06's."}, "notes": ["A carrier's mass is the harmonic mean over directions.", "The distance to the next band is the least at one k-point, among the states within 0.1 eV of the edge.", "Values are capped at 50 mₑ. A heavier mass is only rough, and the interpolation's noise can make it far too light.", "Coordinates of k are in the reciprocal axes of the conventional cell.", "The remaining notes are on the crystal's structure and ground state.", "The gap of a halide in r²SCAN+rVV10 is typically 25 to 35% too narrow, by our tests."], "structure": {"cell": {"a": 17.21, "b": 8.149, "c": 7.131, "beta": 106.63}, "sites": [["Cs", "4i", 0.2593, 0, 0.8289], ["Cd", "2a", 0, 0, 0], ["Cd", "4h", 0, 0.2591, 0.5], ["Br", "4i", 0.0945, 0, 0.3965], ["Br", "4i", 0.3956, 0, 0.5478], ["Br", "8j", 0.09, 0.2382, 0.8874]], "relaxed_in": "r²SCAN+rVV10", "starting_structure": "a calculated one from the Alexandria database"}, "values": {"electron_mass_mₑ": 0.41, "electron_masses_by_direction_mₑ": {"along b": 0.36, "at 5° from c": 0.42, "at 5° from the normal to the bc plane": 0.47}, "electron_density_of_states_mass_mₑ": 0.4, "effective_density_of_conduction_states_at_300_K_per_cm3": 6.4e+18, "conduction_bottom_at": "Γ", "distance_to_the_next_conduction_band_eV": 0.94, "hole_mass_mₑ": 7.2, "hole_masses_by_direction_mₑ": {"along b": 4.0, "at 3° from c": 6.6, "at 3° from the normal to the bc plane": "over 50"}, "hole_density_of_states_mass_mₑ": 11, "effective_density_of_valence_states_at_300_K_per_cm3": 9e+20, "valence_top_at": "near k = (0.21, 0.46, 0.18)", "distance_to_the_next_valence_band_eV": 0.08}, "ground_state": {"method": "r²SCAN+rVV10", "program": "dft", "energy_above_hull_meV_per_atom": 57, "magnetic_order": "none"}, "notes_on_the_results": {"notes": ["Holes, whose edge lies at a point near k = (0.21, 0.46, 0.18): 3.97 mₑ along b, 6.57 at 3° from c and 100 at 3° from the normal to the bc plane, with a harmonic mean of 7.25. Their density-of-states mass, with all bands and valleys, is 10.9 mₑ. At the edge's own wavevector, the next band lies 0.20 eV lower. Among the states within 0.1 eV of the edge, that vertical distance falls to about 0.08 eV."]}, "run_times": {"this_property": ["r²SCAN+rVV10 single point with band energies, 6 runs (13 atoms, 24 k-points): from 12 s (bands at 37 k-points) to 54 s (bands at 320 k-points) on 16 vCPUs, summing to 2.6 min.", "r²SCAN+rVV10 single point with band energies (13 atoms, 24 k-points, bands at 1 k-point): 8 s on 4 vCPUs (Intel Xeon).", "BoltzTraP2, band interpolation and Boltzmann transport (13 atoms, 9 bands, 509 irreducible k-points): 17 s on 4 vCPUs (Intel Xeon).", "Together these used 43 vCPU-minutes."]}}